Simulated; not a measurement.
{"formula": "Rb2Ag2TiSe4", "space_group": "C222", "property": "relaxed structure and formation energy", "method": {"name": "r²SCAN+rVV10", "program": "dft"}, "notes": ["A learned potential took the relaxation's first steps, and DFT finished it. No distortion of lower symmetry was looked for, except any that an order of spins or orbitals brings, so the crystal may be unstable against one.", "The hull is built from a list of measured and predicted phases of these elements, in the same method. Most of those were relaxed by a learned potential and then loosely by DFT, which in a few left the potential's cell as it was.", "In our tests the cohesive energies of 22 transition metals missed by 0.4 eV per atom on average, and a compound carries its elements' errors in proportion.", "A label such as Ag1 counts that element's sites, in the structure's order.", "The formation energy is relative to bcc Rb, fcc Ag, ω-Ti (lower in r²SCAN+rVV10 than its usual form) and trigonal Se.", "Our list of phases has no other structure of this formula, so none was compared.", "r²SCAN+rVV10 puts Cu's and Ag's filled d levels too high, so such a compound's gap is typically 0.6 to 1.1 eV too narrow, and can close."], "values": {"formation_energy_eV_per_atom": -1.069, "energy_above_hull_meV_per_atom": 0, "cohesive_energy_eV_per_atom": 3.71, "band_gap_eV": 1.57, "gap_is_direct": false, "least_direct_gap_eV": 1.78, "density_g_per_cm3": 4.89, "volume_Å3_per_atom": 28.3, "magnetic_order": "none", "dimensions_of_bonding": 3, "is_polar": false, "nearest_neighbours_Å": {"Ti–Se": 2.43, "Ag–Se": 2.63, "Rb–Se": 3.49}, "neighbours": {"Rb": "8 Se at 3.49 to 3.77 Å [RbSe₈ cube]", "Ag1": "4 Se at 2.63 Å and 2 Ti at 3.07 Å [AgSe₄ tetrahedron, angles 99 to 118°]", "Ag2": "4 Se at 2.63 Å and 2 Ti at 3.05 Å [AgSe₄ tetrahedron, angles 100 to 117°]", "Ti": "4 Se at 2.43 Å and 4 Ag (2 at 3.05 and 2 at 3.07 Å) [TiSe₄ tetrahedron, angles 105 to 112°]", "Se": "1 Ti at 2.43 Å, 2 Ag at 2.63 Å and 4 Rb at 3.49 to 3.77 Å"}, "shortest_distances_of_other_pairs_Å": {"Rb–Ag": 3.99}, "lowest_mixture_of_other_formulas": [{"formula": "RbAg3Se2", "space_group": "C2/m", "share_of_atoms": 0.444, "formation_energy_eV_per_atom": -0.509, "structure_is_from": "the Materials Project"}, {"formula": "Rb2TiSe3", "space_group": "C2/c", "share_of_atoms": 0.444, "formation_energy_eV_per_atom": -1.464, "structure_is_from": "Alexandria"}, {"formula": "TiSe2", "space_group": "P-3m1", "share_of_atoms": 0.111, "formation_energy_eV_per_atom": -1.304, "structure_is_from": "the Materials Project"}], "energy_above_that_mixture_meV_per_atom": -47}, "structure": {"cell": {"a": 6.137, "b": 13.607, "c": 6.1}, "sites": [["Rb", "4k", 0.25, 0.25, 0.268], ["Ag", "2a", 0, 0, 0], ["Ag", "2c", 0.5, 0, 0.5], ["Ti", "2b", 0, 0.5, 0], ["Se", "8l", 0.2229, 0.3913, 0.7781]], "relaxed_in": "r²SCAN+rVV10", "before_relaxation": {"source": "a calculated one, made by putting other elements into a structure from the Materials Project or the Crystallography Open Database and relaxing it with the learned potential PET-OMat", "space_group": "C222", "cell": {"a": 6.243, "b": 14.154, "c": 6.218}, "sites": [["Rb", "4k", 0.25, 0.25, 0.2587], ["Ag", "2a", 0, 0, 0], ["Ag", "2c", 0.5, 0, 0.5], ["Ti", "2b", 0, 0.5, 0], ["Se", "8l", 0.2199, 0.3945, 0.7807]]}}, "notes_on_the_results": {"notes": ["Through its 4 Se, each Ag shares edges with 2 Ti, and corners with 4 Ag (Ag–Se–Ag 111°). Through its 4 Se, Ti shares edges with 4 Ag. That count leaves out Rb.", "The relaxed crystal is itself among the listed phases, one built by analogy with a form of Cs₂Ag₂TiSe₄.", "No moments survive from a start with parallel spins.", "The band gap is indirect, from the zone-boundary point k = (0.5, 0.5, 0.5) to the zone-boundary point k = (0, 1, 0). The least direct gap lies at the zone-boundary point k = (0, 0, 0.5). Here k is in the reciprocal axes of the conventional cell."], "on_the_method": {"known_error": "On compounds with a large volume per atom in our tests, it missed measured formation enthalpies by 0.06 eV per atom and volumes by 1.7% on average. Its competing phases and elements may have used any of our builds. Put on one zero, their energies agreed within 0.13 meV per atom in nine of ten, but about one magnetic run in fifty ended in another state."}}, "run_times": {"relaxation_and_ground_state": ["The learned potential PET-MAD, first guess at the structure, which DFT may not use (9 atoms): 11 s on 4 vCPUs (AMD EPYC).", "r²SCAN+rVV10 single point, 2 runs (9 atoms): 25 s (36 k-points, spin-polarised) and 26 s (144 k-points) on 4 vCPUs (Intel Xeon).", "r²SCAN+rVV10 relaxation (9 atoms, 36 k-points, 5 steps): 28 s on 4 vCPUs (Intel Xeon).", "r²SCAN+rVV10 single point with band energies (9 atoms, 36 k-points, bands at 63 k-points): 5 s on 16 vCPUs (AMD EPYC).", "r²SCAN+rVV10 single point with band energies, 2 runs (9 atoms, 36 k-points): 14 s (bands at 7 k-points) and 27 s (bands at 31 k-points) on 4 vCPUs (Intel Xeon).", "Together these used 10 vCPU-minutes."]}}